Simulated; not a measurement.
{"material": "amorphous Zn₈₀Al₂₀ oxide", "nominal_atomic_percent": {"Al": 9.52, "O": 52.38, "Zn": 38.1}, "how_its_cells_were_made": "The learned potential PET-MAD-S 1.6 cooled 6 melts of about 104 atoms (starting temperature 2800 to 3100 K) at 63 to 69 K/ps, with its pressure corrected to DFT's, to 45% of their starting temperature, and then to 300 K in a few ps. VASP, in r²SCAN+rVV10 without spin, then relaxed each glass's atoms and volume at 0 K. Springs kept the hot anions from pairing. So fast a quench leaves more disorder than a real glass has, and the composition may really crystallise or unmix.", "cell": "Number 3 of 6. One cell's values scatter about the glass's.", "atoms_in_the_cell": {"Al": 10, "O": 54, "Zn": 39}, "structure": {"method": "A learned potential's quench, last relaxed in r²SCAN+rVV10 by our DFT code.", "cubic_cell_side_angstrom": 10.614, "positions_angstrom": {"Al": [[3.54, 2.81, 8.73], [9.2, 1.48, 9.89], [10.1, 5.78, 0.37], [9.36, 3.25, 2.05], [7.46, 8.94, 1.62], [9.25, 0.11, 7.02], [5.03, 4.11, 6.07], [0.49, 7.37, 8.73], [0.54, 9.92, 4.86], [8.79, 3.89, 8.75]], "O": [[0.36, 10.4, 6.56], [6.43, 0.51, 6.95], [4.81, 3.18, 7.52], [0.06, 4.18, 0.98], [0.07, 0.69, 0.04], [4.16, 8.79, 2.95], [1.26, 8.83, 1.34], [10.24, 2.84, 8.94], [2.34, 1.41, 8.56], [6.23, 3.4, 4.96], [2.1, 3.96, 7.98], [9.83, 6.67, 1.83], [7.34, 8.5, 3.33], [8.79, 1.59, 6.2], [8.16, 4.56, 7.32], [8.41, 6.25, 4.95], [8.61, 1.89, 1.09], [8.68, 9.11, 6.4], [5.77, 5.7, 6.28], [5.58, 5.91, 3.25], [6.75, 7.53, 0.84], [7.73, 2.56, 9.34], [2.5, 6.12, 2.46], [6.37, 10.25, 1.17], [0.51, 5.07, 4.04], [0.98, 6.2, 10.06], [5.53, 8.5, 5.44], [4.91, 1.93, 9.71], [5.73, 2.84, 1.73], [6.6, 7.71, 8.23], [8.78, 3.44, 3.84], [3.54, 6.54, 8.16], [9.11, 9.47, 1.39], [4.02, 7.16, 0.21], [9.6, 7.93, 9.43], [0.15, 2.18, 2.71], [3.23, 0.74, 1.09], [0.2, 8.22, 4.42], [0.47, 6.67, 7.15], [6.84, 0.55, 3.87], [1.46, 8.86, 9.0], [6.01, 5.06, 9.76], [1.04, 2.25, 5.52], [3.15, 3.76, 10.33], [2.94, 7.02, 5.24], [8.91, 0.09, 8.75], [3.44, 4.49, 5.45], [9.82, 0.02, 3.97], [4.75, 9.55, 9.23], [3.41, 9.39, 6.81], [2.07, 10.36, 4.07], [8.89, 5.25, 9.85], [2.8, 3.17, 2.98], [8.03, 4.59, 1.84]], "Zn": [[9.87, 2.03, 4.65], [2.17, 7.18, 0.86], [4.54, 7.16, 6.57], [3.3, 8.35, 8.84], [6.48, 4.11, 3.05], [6.91, 1.29, 2.05], [6.21, 1.85, 8.21], [9.94, 0.56, 1.99], [2.7, 9.81, 2.18], [1.47, 4.42, 2.32], [4.89, 0.21, 0.03], [3.81, 5.68, 3.94], [8.05, 4.32, 5.47], [6.92, 1.63, 5.47], [1.89, 0.91, 10.37], [5.33, 9.65, 7.21], [3.41, 8.92, 4.91], [1.86, 1.62, 3.59], [1.96, 10.31, 7.62], [9.69, 7.33, 5.95], [1.23, 4.11, 9.77], [6.79, 5.8, 7.98], [7.34, 5.73, 0.45], [0.92, 2.46, 7.42], [8.18, 9.75, 4.57], [4.93, 7.23, 1.95], [5.71, 8.02, 9.91], [2.23, 5.69, 6.94], [8.19, 8.71, 8.39], [9.26, 5.59, 3.34], [1.73, 3.89, 4.94], [6.63, 7.01, 4.65], [5.67, 9.65, 3.73], [10.31, 8.38, 2.5], [1.42, 6.78, 4.05], [6.22, 3.25, 10.5], [4.09, 5.49, 9.76], [3.8, 2.7, 1.39], [10.49, 9.36, 10.43]]}}, "density": {"method": "The volume that VASP's r²SCAN+rVV10 gave after the learned potential's quench.", "known_error": "It was 4% from the measured density (root mean square) in 45 oxide glasses and dense films.", "g_per_cm3": 5.12}, "thermal_conductivity": {"method": "Calculated by the harmonic theory of Allen and Feldman, in r²SCAN+rVV10 without spin, by our plane-wave PAW DFT code. That relaxed the cell's atoms again at its volume, to 0.003 eV/Å, and found its force constants by perturbation theory, at 500 eV and Γ. They were interpolated to 4×4×4 wavevectors, with the long-ranged forces of the Born charges. A mode's diffusivity sums its couplings to the others by the heat flux, and we gave that sum's delta function a Gaussian's standard deviation of 1 meV, which is four spacings of the lower half of the modes. The modes have Bose–Einstein statistics, and the structure is frozen at every temperature. Anharmonicity, the long free paths of sound waves, any electrons' heat and a film's interfaces are left out.", "known_error": "It usually reads low, and it failed its check on films. For about 55 bulk oxide glasses at room temperature, it gave a median 0.8 of the measured value, and 0.65 to 1.1 for eight in ten. About a quarter of those were measured as diffusivities, which we multiplied by our own heat capacities. For 19 oxide and nitride films the median was 0.8 too, but that range was 0.5 to 1.6, and it predicted the changes between one laboratory's films no better than assuming none. In–Zn and In–Ga–Zn oxides read 0.45 to 0.75, and no oxide of Hf or Zr could be checked. Other temperatures are nearly unchecked, and the cold values can be much lower still, as Si₃N₄'s was at 100 K.", "at_300_k_w_per_m_k": 0.779, "along_x_y_and_z_at_300_k_w_per_m_k": [0.73, 0.777, 0.829], "by_temperature_w_per_m_k": {"100 K": 0.441, "150 K": 0.577, "200 K": 0.671, "250 K": 0.735, "300 K": 0.779, "400 K": 0.832, "500 K": 0.861, "600 K": 0.878}}, "dielectric_response": {"method": "Perturbation theory in r²SCAN+rVV10 by our DFT code, on a shifted 2×2×2 mesh, with the ions' part from the harmonic modes at Γ. One soft mode can dominate that part in a cell.", "known_error": "These weren't themselves checked against measurements. In 356 oxide cells both constants were a median 2% above those of a method in VASP, whose static constant erred by about 25% against measured oxides. That one was 1.6 to 1.8 times too high for five of nine films with much La or Zr, and only 0.4 to 0.6 of the four highest measured constants, those of Nb₂O₅, SrTa₂O₆, LaLuO₃ and a bismuth borate.", "electronic_dielectric_constant": 3.85, "static_dielectric_constant": 12.3, "mean_born_charges_e": {"Al": 2.75, "O": -2.02, "Zn": 2.09}}, "run_times": ["r²SCAN+rVV10 relaxation, perturbation theory with a field and Allen–Feldman sums in our DFT code (103 atoms): 581 s on 16 vCPUs (AMD EPYC)."]}